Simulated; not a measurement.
{"film": "amorphous Al₂SiO₅", "guest": "Co", "charge": "0", "method": "Plane-wave PAW DFT in our DFT code, at Γ, in fixed periodic cells with one added atom of the guest. Many starts were proposed by a learned potential, and r²SCAN found every structure here, with a cutoff of 330 eV, coarse grids and a held total spin. Energies are single points at those structures, with a free spin and the program's search for lower electronic states, in r²SCAN, r²SCAN+rVV10 and PBEsol at 570 eV, and in HSE06 and DD-PBE0 at 510 eV. (The cutoffs are smooth, and the program's warnings quote their upper ends, 10% higher.) Another method may prefer another site, spin or path than r²SCAN's. DD-PBE0 is PBE0 with 1/ε∞ of exact exchange, here 0.39. A full shell with a wide gap was tested for a magnetic state only in r²SCAN. There is no spin–orbit coupling, and no thermal or zero-point term. A cell's highest filled and lowest empty Kohn–Sham levels are given where they lie at the guest, shifted for its images, which can put them outside the gap.", "cells": "The film is modelled by 6 periodic cells, with no surface, which were chosen from 8 for a low energy, a wide gap and few dangling bonds. First the learned potential PET-MAD-S 1.6 quenched them from the melt at a median rate of about 70 K/ps, with springs to keep hot anions from pairing. r²SCAN, in an earlier build of our DFT code, then aged each by keeping whichever of over 100 local disturbances lowered it, and r²SCAN+rVV10 relaxed it to zero stress. This record uses 2 of them.", "check_against_measurements": "This film and charge haven't been checked. In the method's main check, which it missed, singly charged ions' barriers in SiO₂ and As₂Se₃ were about a quarter too low. Six looser comparisons were from 56% too low to 31% too high, and four disputed or doubtful measurements were missed by factors of 2 to 9.", "known_errors": "Cells' barriers scatter by a median 21% of their mean. A missed chain leaves a barrier too high, and a missed site too low. Searched twice as hard from another seed, 11 barriers under 2.8 eV moved by a mean of 7% (37% at worst). Higher ones are usually too high: 11 moved by a mean of 12% (39% at worst), mostly downwards. The RPA, at r²SCAN's structures, differed from 113 full shells' barriers by a mean of 4%, and VASP's r²SCAN from 14 barriers by 1%. In cells four times as large, 9 barriers at charge +1 moved by a mean of 1.4%, and 3 other saddles weren't found again. Real films have rarer and deeper traps, and other defects, than a few small cells do.", "film_alone": {"atoms_in_a_cell": {"Al": 28, "O": 70, "Si": 14}, "density_g_per_cm3": 2.85, "r²SCAN_permittivity_at_Γ_as_a_median_of_three_cells": {"static": 6.53, "optical": 2.55}, "gap_at_Γ_eV": {"r²SCAN": 4.64, "r²SCAN+rVV10": 4.55, "PBEsol": 3.92, "HSE06": 5.75, "DD-PBE0": 7.94}}, "definitions": "A cell's barrier is the highest top on the lowest chain of hops found that takes the guest from its lowest site to a site at least 10 Å away, and counts from the lowest site. The search, in r²SCAN, pulled the guest from the low sites in many directions, ran elastic bands between some of them, converged the saddles that mattered, and relaxed to both sides of each. The other methods were run only at the first site and r²SCAN's one or two highest tops, so they can miss their own highest. It's that atom's own barrier, with no field and no other defect. The charge is the whole cell's, and the barrier has no correction for its images. The film's strain energy is that of its atoms as they stand, with the guest taken away, over the untouched film. Its lasting change compares the last site with the first, each emptied and relaxed. Two of the film's atoms count as bonded up to 0.33 Å over their covalent radii's sum, unless both are Si, Ge, B or P and they share two or more N, O or C neighbours. A bond is listed as broken or made only if their distance also changes by over 0.5 Å, and a metal's contacts with metals, Si or Ge aren't listed.", "this_charge's_mean_energy_over_the_stablest_at_mid-gap_eV": {"r²SCAN": 1.35, "HSE06": 2.47}, "mean_barrier_eV": {"r²SCAN": 1.67, "r²SCAN+rVV10": 1.64, "PBEsol": 2.05, "HSE06": 1.56, "DD-PBE0": 1.43}, "methods_spread_percent_of_r²SCAN's": 37, "methods_agree_on_the_cells'_order": false, "rates": {"about": "log₁₀ of the rate a second of such a move, from each method's mean barrier, with an assumed prefactor of 10¹³ a second, no field, and the film and the charge unchanged. An error of 0.2 eV is 1.5 powers of ten at 400 °C.", "100 °C": {"r²SCAN": -9.6, "r²SCAN+rVV10": -9.1, "PBEsol": -14.7, "HSE06": -8.1, "DD-PBE0": -6.3, "r²SCAN's_slowest_and_fastest_cells": [-10.7, -8.3]}, "400 °C": {"r²SCAN": 0.5, "r²SCAN+rVV10": 0.7, "PBEsol": -2.3, "HSE06": 1.3, "DD-PBE0": 2.3, "r²SCAN's_slowest_and_fastest_cells": [-0.2, 1.2]}}, "by_cell": {"cell 1": {"search": "434 pulls and 9 bands met 155 sites and 43 converged saddles, in 13,043 force calls, of which the last 4,006 gained little or nothing.", "barrier_eV": {"r²SCAN": 1.76, "r²SCAN+rVV10": 1.73, "PBEsol": 2.18, "HSE06": 1.56, "DD-PBE0": 1.37}, "r²SCAN": {"lowest_site": {"film's_bonds_changed": {"broken": {"Al–O": 4, "Si–O": 2}, "made": {"Al–O": 3, "Si–O": 1}}, "neighbours_Å": "O 1.87, O 1.97, Si 2.15, O 2.20", "guest's_Bader_charge_e": 0.38, "cell's_moment_μB": 1.0, "guest's_Hirshfeld_moment_μB": 1.08, "highest_filled_level": {"over_the_film's_valence_edge_eV": 2.54, "share_on_the_guest": 0.84}, "lowest_empty_level": {"over_the_film's_valence_edge_eV": 4.44, "share_on_the_guest": 0.36}, "film's_strain_energy_eV": 3.74, "atoms_within_3.6_Å_of_the_guest_xyz": "O 0.61 1.03 -1.43; O -0.37 -0.95 1.69; Si -1.77 1.20 0.25; O -1.12 -1.73 -0.78; Si -1.34 -1.97 0.83; O 1.45 -1.30 -1.87; Al 0.36 2.59 -0.69; O 1.41 2.52 0.80; O -1.30 2.71 -0.13; Al -0.06 -2.24 -2.07; Al 2.15 0.38 -2.18; O -2.99 0.64 -0.71; O -0.30 1.56 2.82; Al -0.40 -0.15 3.27; O -2.55 1.18 1.77; O -2.87 -1.41 1.05; Al 2.30 -2.50 -0.85"}, "highest_top": {"distance_from_the_lowest_site_Å": 10.5, "film's_bonds_changed_since_then": {"broken": {"Al–O": 3, "Si–O": 1}, "made": {"Al–O": 4, "Si–O": 2}}, "neighbours_Å": "O 2.11, O 2.21, O 2.25, Al 3.01, Al 3.03", "guest's_Bader_charge_e": 0.35, "cell's_moment_μB": 3.0, "guest's_Hirshfeld_moment_μB": 2.27, "highest_filled_level": {"over_the_film's_valence_edge_eV": 3.31, "share_on_the_guest": 0.37}, "film's_strain_energy_eV": 1.37, "atoms_within_3.6_Å_of_the_guest_xyz": "O 0.19 1.29 1.67; O -0.37 0.52 -2.11; O 1.70 1.39 -0.51; O 1.31 -1.42 -1.69; Si 0.10 -0.96 -2.66; Si -0.70 0.45 2.70; Al 0.71 2.02 -1.92; O -0.32 2.80 -0.66; O -2.04 -0.23 2.07; Al 0.82 2.71 0.78; Al -1.38 -1.99 1.78; Al -2.99 -0.01 0.50; O -0.21 -2.99 0.96; O -0.14 -1.06 3.10; O -2.71 -1.90 0.40; Al -2.06 2.67 -0.63; O -2.85 1.92 0.68; O -1.23 -1.93 -2.65; Si 3.24 1.15 -1.04"}, "hops": [{"top_eV": 1.3, "neighbours_at_the_top_Å": "O 1.78, O 1.95, Si 2.17, O 2.24", "next_site_eV": 0.44, "neighbours_there_Å": "O 1.83, O 1.90, Si 2.10, O 2.31", "guest_moves_Å": 2.6, "film's_largest_move_Å": 1.3, "lesser_sites_passed": 3}, {"top_eV": 1.62, "neighbours_at_the_top_Å": "O 2.07, O 2.08, O 2.30, Si 2.38, O 2.46, Al 2.47", "next_site_eV": 0.88, "neighbours_there_Å": "O 1.99, O 2.01, O 2.27", "guest_moves_Å": 3.9, "film's_largest_move_Å": 0.9, "lesser_sites_passed": 4}, {"top_eV": 1.46, "top_is": "the highest point of a pull or a band, as no saddle converged", "neighbours_at_the_top_Å": "O 1.94, O 2.24, O 2.48, O 2.49, Al 2.84", "next_site_eV": 0.73, "neighbours_there_Å": "O 1.90, O 2.06, O 2.11, Si 2.28, Al 2.45, Al 2.70", "guest_moves_Å": 1.2, "film's_largest_move_Å": 0.8}, {"top_eV": 1.55, "neighbours_at_the_top_Å": "O 2.13, Si 2.32, O 2.41, O 2.52", "next_site_eV": 0.89, "neighbours_there_Å": "O 2.14, O 2.22, O 2.27, O 2.29, Si 2.70", "guest_moves_Å": 2.3, "film's_largest_move_Å": 0.7, "lesser_sites_passed": 3}, {"top_eV": 1.7, "neighbours_at_the_top_Å": "O 1.93, O 1.96, O 2.11, Si 2.14", "next_site_eV": 0.92, "neighbours_there_Å": "O 2.06, O 2.29, O 2.32, O 2.33, Al 2.43", "guest_moves_Å": 5.0, "film's_largest_move_Å": 0.8, "lesser_sites_passed": 6}, {"top_eV": 1.76, "neighbours_at_the_top_Å": "O 2.11, O 2.21, O 2.25, Al 3.01, Al 3.03", "next_site_eV": 1.12, "neighbours_there_Å": "O 1.93, O 1.96, Al 2.34, Al 2.76", "guest_moves_Å": 3.0, "film's_largest_move_Å": 0.7, "lesser_sites_passed": 2}], "film's_bonds_changed_at_the_end": {"broken": {"Al–O": 3, "Si–O": 1}, "made": {"Al–O": 4, "Si–O": 2}}, "lasting_change_in_the_film_eV": -1.15}}, "cell 2": {"search": "198 pulls and 9 bands met 86 sites and 18 converged saddles, in 5,976 force calls, of which the last 3,868 gained little or nothing.", "barrier_eV": {"r²SCAN": 1.58, "r²SCAN+rVV10": 1.56, "PBEsol": 1.92, "HSE06": 1.55, "DD-PBE0": 1.48}, "r²SCAN": {"lowest_site": {"film's_bonds_changed": "none", "neighbours_Å": "O 1.88, O 1.97, Al 2.71", "guest's_Bader_charge_e": 0.05, "cell's_moment_μB": 1.0, "guest's_Hirshfeld_moment_μB": 1.26, "highest_filled_level": {"over_the_film's_valence_edge_eV": 3.08, "share_on_the_guest": 0.81}, "film's_strain_energy_eV": 0.94, "atoms_within_3.6_Å_of_the_guest_xyz": "O -1.42 -1.15 -0.45; O 1.19 1.00 1.21; Al -0.34 1.83 1.68; Al -2.58 0.12 -0.02; Al 1.12 -2.16 1.20; O 2.59 -1.09 0.68; O 0.34 -3.00 -0.11; Si 2.60 0.29 1.62; O -0.11 -2.00 2.35; O -1.64 0.95 2.56; O 1.46 2.75 -0.96; Al -0.22 3.05 -1.19; O -0.74 3.20 0.55; O 0.97 -1.99 -2.53; O -2.86 1.84 0.03; Al -1.73 -2.89 -0.51"}, "highest_top": {"distance_from_the_lowest_site_Å": 6.0, "film's_bonds_changed_since_then": {"broken": {"Al–O": 1}}, "neighbours_Å": "O 1.89, O 1.97, O 2.41", "guest's_Bader_charge_e": 0.17, "cell's_moment_μB": 1.0, "guest's_Hirshfeld_moment_μB": 1.41, "highest_filled_level": {"over_the_film's_valence_edge_eV": 3.54, "share_on_the_guest": 0.66}, "film's_strain_energy_eV": 1.33, "atoms_within_3.6_Å_of_the_guest_xyz": "O -0.72 0.94 -1.47; O 0.18 -1.89 0.52; Al -1.57 -1.76 0.46; O 1.80 0.13 1.59; Al 1.84 -1.52 0.81; O -1.88 1.85 0.75; Si -1.95 1.80 -0.88; O 2.63 -1.10 -0.71; Al 0.65 0.83 2.89; O 1.56 0.45 -2.74; O -2.66 -1.41 -1.06; O -2.10 -1.22 2.11; Al -0.46 0.47 -3.15; Al -2.58 0.61 1.87; Si 2.55 -0.86 -2.29"}, "hops": [{"top_eV": 1.48, "neighbours_at_the_top_Å": "O 2.08, O 2.36, Al 2.57, Al 2.96", "next_site_eV": 1.08, "neighbours_there_Å": "O 1.99, O 2.01, O 2.37, Al 2.53", "guest_moves_Å": 5.2, "film's_largest_move_Å": 0.6, "lesser_sites_passed": 2}, {"top_eV": 1.58, "neighbours_at_the_top_Å": "O 1.89, O 1.97, O 2.41", "next_site_eV": 1.1, "neighbours_there_Å": "O 1.82, O 1.84, Al 2.30", "guest_moves_Å": 1.6, "film's_largest_move_Å": 0.6}, {"top_eV": 1.19, "neighbours_at_the_top_Å": "O 2.00, O 2.19, O 2.26, Al 2.50", "next_site_eV": 0.77, "neighbours_there_Å": "O 2.17, O 2.23, O 2.24, Al 2.40, O 2.47", "guest_moves_Å": 3.6, "film's_largest_move_Å": 0.7, "lesser_sites_passed": 4}, {"top_eV": 1.02, "neighbours_at_the_top_Å": "O 1.93, O 1.96", "next_site_eV": 0.74, "neighbours_there_Å": "O 2.06, O 2.08, O 2.19", "guest_moves_Å": 2.6, "film's_largest_move_Å": 0.7, "lesser_sites_passed": 1}, {"top_eV": 1.04, "neighbours_at_the_top_Å": "O 1.95, O 1.96, Al 2.30", "next_site_eV": 0.94, "neighbours_there_Å": "O 1.90, O 1.95, Al 2.27, O 2.43", "guest_moves_Å": 1.2, "film's_largest_move_Å": 0.8}], "film's_bonds_changed_at_the_end": "none", "lasting_change_in_the_film_eV": 0.0}}}, "doubts": ["Some of these results are doubtful; see the notes after them."], "notes_on_the_results": {"doubts": ["At the highest top in cell 1, the state in r²SCAN, r²SCAN+rVV10, HSE06 and DD-PBE0 has a moment of about 3 μB, but the structure was found with 1."]}, "run_times": ["further relaxations at one charge, in r²SCAN at the searches' cutoff, in our DFT code, 2 runs (113 atoms): 164 to 176 s each on one H100.", "a stretch of the search for hops, in r²SCAN at the searches' cutoff, in our DFT code, 2 runs (113 atoms): 1,953 to 4,097 s each on one H100.", "single points in r²SCAN, with the search for lower states, in our DFT code, 7 runs (112 to 113 atoms): 44 to 800 s each on 8 vCPUs (AMD EPYC 9755).", "single points in r²SCAN, then r²SCAN+rVV10, then PBEsol, with the search for lower states, in our DFT code, 6 runs (113 atoms): 193 to 556 s each on 8 vCPUs (AMD EPYC 9755).", "single points in HSE06, then DD-PBE0, with the search for lower states, in our DFT code, 6 runs (113 atoms): 34 to 45 s each on one H100.", "relaxations of the film with the guest taken out, in r²SCAN at the searches' cutoff, in our DFT code, 2 runs (112 atoms): 203 to 276 s each on 4 vCPUs (AMD EPYC 9755, AMD EPYC 9845).", "bands that could complete a lower chain, in r²SCAN at the searches' cutoff, in our DFT code (113 atoms): 113 s on one H100."]}